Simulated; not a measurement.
{"formula": "Ni3Pt", "space_group": "Pm-3m", "property": "dilute substitutional solute", "of": {"solute": "Si"}, "method": {"name": "r²SCAN supercell, relaxed in a fixed cell and corrected for its strain", "program": "dft", "known_error": "In pure non-magnetic metals, plain r²SCAN missed 22 measured heats of solution by 0.13 eV on average and up to 0.5, 32 changes of volume by 0.6 Å³ and up to 3.8, with transition metals' the worst, and 18 bindings with a vacancy by 0.07 eV and up to 0.2, and all three heats at saturation were 0.3 to 0.7 eV too high; no compound was checked; no magnet was checked in this functional."}, "notes": ["One atom of Si took the place of one of Ni or Pt in a ferromagnetic supercell of 64 atoms that repeats every 10.2 Å, and the atoms were relaxed in the fixed cell. Each of two unlike sites was calculated.", "No site between the atoms was calculated. Each relaxation kept its starting symmetry, so a lower form with less would have been missed. Zero-point motion and the entropy of vibrations are left out.", "The values leave out spin–orbit coupling.", "The remaining notes are on the crystal's structure and ground state.", "r²SCAN can give a metal moments that are too large, or that the real one lacks, and can choose the wrong order."], "values": {"replaces": "Ni", "heat_of_solution_from_its_element_eV": -1.42, "chemical_potential_of_the_replaced_atom_for_that_heat_from_its_element_eV": -0.05, "heat_of_solution_at_saturation_eV": 0.3, "change_of_volume_Å3_per_solute_atom": 0.6}, "structure": {"cell": {"a": 3.623}, "sites": [["Ni", "3c", 0, 0.5, 0.5], ["Pt", "1a", 0, 0, 0]], "relaxed_in": "r²SCAN", "starting_structure": "a calculated one from the Materials Project"}, "ground_state": {"method": "r²SCAN", "program": "dft", "energy_above_hull_meV_per_atom": 0, "magnetic_order": "ferromagnetic"}, "notes_on_the_results": {"notes": ["Its heat of solution on Ni is −1.42 eV, counted from Si (space group Fd-3m), so dissolving it gives off heat. That is for the growth of the host that favours the solute most, with a chemical potential, counted from the element at 0 K, of −0.05 eV for Ni, in equilibrium with solid NiPt from the Materials Project. It would be −1.36 eV on Pt, in the growth that favours each. So those differences aren't site preferences. In a growth in which the host is poorest in Ni, the Si prefers the site of Ni to that of Pt by 0.20 eV. In a growth in which the host is poorest in Pt, the Si prefers the site of Ni to that of Pt by 0.02 eV. At saturation the heat on Ni is 0.30 eV, with chemical potentials, counted from the elements at 0 K, of −1.70 eV for Si and −0.02 eV for Ni, in equilibrium with solid Ni₃Si from the Materials Project and solid Pt₂Si from the Materials Project. The higher that is, the less dissolves.", "Relaxing moves the nearest atoms: 8 Ni by 0.01 Å outwards on average; 4 Pt by 0.06 Å inwards on average. By the cell's stress and the host's bulk modulus, each atom of Si would swell the crystal by 0.6 Å³, or 5% of a mean atom's volume. The Si has next to no moment. It changes the crystal's net moment by −1.92 μB."]}, "run_times": {"this_property": ["Choice of a supercell: 4 s on 16 vCPUs (AMD EPYC).", "r²SCAN single point, 3 runs (4 atoms, 3,456 k-points, spin-polarised): 12 to 16 s each on 4 vCPUs (AMD EPYC), summing to 44 s.", "r²SCAN single point, 2 runs (64 atoms, 6×6×6 k-mesh, spin-polarised): 2.9 to 8.1 min each on 16 vCPUs (AMD EPYC).", "r²SCAN relaxation in a fixed cell, 4 runs (64 atoms, 3×3×3 k-mesh, spin-polarised): from 52 s to 2.9 min (both of those: 5 steps) on 16 vCPUs (AMD EPYC), summing to 6.8 min.", "Together these used 4.8 vCPU-hours.", "Its runs, timed or not, include those on the perfect crystal, but not any shared ones behind its elements' energies and its competing phases."]}}